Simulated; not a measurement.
{"step": "Rh(cod)(Cp)* → Rh(Cp)* + cod*", "covered_by": "CO*, 13 in the cell, or 7.3 a nm²", "abbreviations": {"cod": "1,5-cyclooctadiene, C8H12", "Cp": "cyclopentadienyl, C5H5"}, "face": "Rh(211)", "about": "Part of a network of reactions for the thermal atomic layer deposition of Rh on itself. The slab was cut from the crystal at rev-vdW-DF2's lattice (a = 3.811 Å), and is 8.4 Å thick, with its lowest 50% of atoms held. It has (111) terraces three atoms wide, between (100) steps. In rev-vdW-DF2's tests of this slab with Cl, CO and an adatom, a finer k-mesh than the energies' moved an energy of adsorption by up to 0.02 eV (1.3%), a wider cell (where the site was the same) by 0.006 eV (0.4%), and more held layers by 0.03 eV (1.7%), where the percentages are of those energies' mean size. The clean slab has no moment in rev-vdW-DF2, but r²SCAN+rVV10 has a magnetic state that is 2 meV an atom lower, which isn't used.", "method": "Plane-wave PAW DFT in our DFT code. rev-vdW-DF2 made the structures and vibrations, from starts that learned potentials proposed, and r²SCAN+rVV10, optB88-vdW and RPBE are single points on those structures. optB88-vdW is close kin to rev-vdW-DF2, so their agreement shows little. RPBE has no dispersion, so it binds large fragments too weakly, to the slab and to each other. A star marks what is adsorbed. Energies are electronic, with no zero-point energy unless they say so. PET-MAD ran with D3 dispersion. The slab is Rh120, with its lowest 60 atoms held, in a cell of 1.78 nm² by 27.5 Å, with a dipole correction. Its k-mesh is 2×2 shifted for structures and 2×2 shifted for energies, which are extrapolated from a Gaussian smearing of 0.2 eV. Each energy had a search for lower electronic states. rev-vdW-DF2's also tested for a magnet, and the other methods have spin only where it found one. In a bond or a structure the slab's atoms are marked (s) and the layer's (l), and z is from the slab's highest atom under the layer alone. Atoms count as bonded within 1.22 times the sum of their covalent radii plus 0.1 Å, and hollows of different stacking aren't told apart. Wavenumbers are with the slab held still, so by the reduced mass the stretch of a bond to one of its atoms is too low, by up to about half where that atom is much the lighter. The layer is held still too, so the stretch of a heavy atom's bond to one of its light atoms can be several times too low. The layer's copies are spectators, and whatever the equation names is added to them. Every structure has that same count, which stay whole on the slab but are arranged anew, and its energy is taken against the layer alone, as its own search arranged it, which needn't be the lowest way. What is added can squeeze the spectators into the rest of a small cell, which can cost more than on a wide face at this coverage. Only a metal atom that is added, bare or in a complex, may bond to spectators, and not if one of its ligands is their like. Any other bond to one counts as another species, and so as another step. Whether such a layer would form, or last at a process's temperature, isn't tested here. Each reactant and product is at its lowest found, in a cell of its own with the whole layer. But Rh(cod)(Cp)* was sought by landing the free molecule, so a lower form may lie behind a barrier. A path may pass through such a form, and the values still count from the given one.", "the_layer_alone_in_rev-vdW-DF2": {"copies_by_their_bonds": {"C to 2 Rh": 9, "C to 3 Rh": 4}}, "search": "The learned potential PET-MAD began 32 scans, tried tops in 48 further arrangements of the spectators, and refined the lowest. Another search began from a low pose of Rh(cod)(Cp)* that DFT had relaxed. DFT tried only the lowest few paths, and a lower one may exist. Moves between sites, of the spectators too, are taken to be faster than the step.", "known_errors": ["Against 15 barriers of small molecules on Ru, Rh, Ir and NiAl, derived from measurements (three are those of functionals that match molecular beams, one of them RPBE), the mean absolute error was 0.41 eV (46% of the mean size) in rev-vdW-DF2, 0.50 (55%) in r²SCAN+rVV10, 0.35 (39%) in optB88-vdW and 0.16 (18%) in RPBE. On average rev-vdW-DF2 put the 7 from the gas 0.56 eV (77%) too low, the 5 splittings on the surface 0.29 eV (31%) too low and the 3 recombinations 0.28 eV (22%) too high. In rev-vdW-DF2, 29 differences between them of over 0.2 eV (0.87 on average) were 58% off, and 86% had the right sign. So rev-vdW-DF2 missed our pass mark (0.2 eV and 25%, with differences under 50% off and 85% right in sign). RPBE met it. Trends between faces are barely tested. No measured case had a halogen, a precursor or a large ligand, or was on Mo or a silicide.", "In all 26 whole reactions that were checked against tabulated enthalpies (of metal halides, carbonyls and RuO₄), all four methods put the way from the gaseous precursor to the film too far uphill, by a mean 1.6 to 1.9 eV a molecule (47% to 57% of the mean size). Their spread doesn't show this error, and how it's shared among the steps is unknown.", "That check is of clean faces. Among spectators only two values were checked, water's binding among O on Ru and CO's barrier to burning among O on Rh (with 0.44 of a layer, against the measured 0.5), and the mean absolute error was 0.18 eV (20% of the mean size) in rev-vdW-DF2, 0.33 (37%) in r²SCAN+rVV10, 0.18 (21%) in optB88-vdW and 0.27 (30%) in RPBE. These are too few for a pass.", "A lower arrangement may exist. A fragment that is no step's reactant has seldom had such a start.", "Of 161 random states and tops on covered faces, a search twice as long from another seed found one lower by over 0.1 eV for 29 (18%), by 1.12 eV at most, and only a higher one for 25. It found one for 1 of the 2 that had none.", "In 14 random cases with no spin in the narrower cells, VASP's r²SCAN+rVV10 gave the saddles' heights over their two ends within 0.008 eV of this program's on average (1.0% of their mean size), and 0.04 eV at worst."], "outcome": "The top is a saddle that was converged on DFT's forces, with a negative curvature along its mode. DFT relaxations from its two sides gave the structures before and after it. Those could stop at 0.05 eV/Å, so either may be a shelf and no true minimum. It's the highest point of a path of several stages, not all of which DFT followed.", "top_above_the_reactants_eV": {"covered": {"rev-vdW-DF2": 1.21, "r²SCAN+rVV10": 1.05, "optB88-vdW": 1.17, "RPBE": 1.56, "range": "0.51 eV, 41% of their mean size (0.16 eV without RPBE)"}}, "top_above_the_free_molecule_eV": {"covered": {"rev-vdW-DF2": -0.87, "r²SCAN+rVV10": -1.64, "optB88-vdW": -0.88, "RPBE": 3.68, "range": "5.32 eV, 301% of their mean size (0.77 eV without RPBE)", "signs": "differ, but only by RPBE's"}, "clean": {"rev-vdW-DF2": -2.71, "r²SCAN+rVV10": -3.29, "optB88-vdW": -2.7, "RPBE": 0.39}}, "entrance": "PET-MAD pressed the molecule through the layer onto the slab and lifted it off in several ways, and DFT relaxed only the highest point of the lowest one or two, with the height of its centre held and springs that keep its bonds from stretching far, which can raise it. A point whose layer then moved by over 0.8 Å is passed over, so the easiest way in may be lower. It lay 2.1 Å from the slab, and at -0.38 eV against the free molecule in rev-vdW-DF2. So no clear barrier over the gas was seen, but the potential may hide one further in. The layer moved by up to 0.6 Å in that relaxation, so a point further in may lie higher.", "rates": {"about": "By transition-state theory, at kT/h over the highest in free energy of the top and the two sides, with no tunnelling, diffusion or count of equivalent paths. Where two fragments meet, a constant is per site, and is to be multiplied by both coverages. The adsorbate's atoms vibrate harmonically on a rigid slab, with imaginary modes and those under 50 cm⁻¹ raised to that, which understates the entropy of what is loosely bound. They leave out the layer's own vibrations and the entropy of its arrangements. The products apart have no energy here, so no rise to them is counted.", "°C": [200, 300, 400], "forward": {"rev-vdW-DF2_zero_point_change_to_the_top_eV": -0.11, "rev-vdW-DF2_prefactor_over_the_top_at_300_°C_per_s": "6.2e+12", "log10_rate_constant_per_s": {"rev-vdW-DF2": [1.0, 3.1, 4.6], "r²SCAN+rVV10": [2.7, 4.5, 5.8], "optB88-vdW": [1.4, 3.4, 4.9], "RPBE": [-2.8, 0.0, 2.0], "range": [5.5, 4.5, 3.8], "range_without_RPBE": [1.7, 1.4, 1.2]}}, "from_the_gas": {"about": "Of an ideal gas that is trapped at every collision, and then either leaves or takes this step, on 15 sites a nm². It assumes a free way to where the path begins, which may be a ready hole in the layer, so the real chance may be orders of magnitude lower.", "collisions_per_site_and_s_at_10_Pa": [4900.0, 4400.0, 4100.0], "log10_chance_per_collision_if_the_way_in_is_free": {"rev-vdW-DF2": [0.0, 0.0, -0.1], "r²SCAN+rVV10": [0.0, 0.0, 0.0], "optB88-vdW": [0.0, 0.0, -0.1], "RPBE": [-45.0, -38.1, -33.3], "range": [45.0, 38.1, 33.3], "range_without_RPBE": [0.0, 0.0, 0.1]}}}, "in_rev-vdW-DF2": {"apart": {"Rh(cod)(Cp)*": "Rh to 3 Rh; C to 1 Rh (×4)"}, "along_the_path": {"before": {"eV_against_the_top_on_the_structures_mesh": -0.51, "parting_Rh1–C14_Å": 2.25, "bonded": "Rh to 5 Rh; C to 2 Rh; C to 1 Rh (×5)"}, "top": {"eV_against_the_top_on_the_structures_mesh": 0.0, "parting_Rh1–C14_Å": 2.97, "bonded": "Rh to 5 Rh; C to 2 Rh; H to 1 Rh; C to 1 Rh (×5)"}, "after": {"eV_against_the_top_on_the_structures_mesh": -0.28, "parting_Rh1–C14_Å": 4.12, "bonded": "Rh to 5 Rh; C to 2 Rh; H to 1 Rh; C to 1 Rh (×5)"}}, "at_the_top": {"bonds_to_the_slab_Å": {"Rh1–Rh(s)": [2.59, 2.6, 2.62, 2.62, 2.63], "C2–Rh(s)": [2.26, 2.31], "H3–Rh(s)": [1.88], "C4–Rh(s)": [2.21], "C22–Rh(s)": [2.05], "C24–Rh(s)": [2.29], "C26–Rh(s)": [2.12], "C30–Rh(s)": [2.24]}, "own_bonds_Å": {"C2–H3": 1.16, "C2–C4": 1.43, "C4–C6": 1.51, "C6–C9": 1.54, "C9–C12": 1.5, "C12–C14": 1.34, "C14–C16": 1.49, "C2–C19": 1.52, "C16–C19": 1.52, "C22–C24": 1.48, "C24–C26": 1.47, "Rh1–C28": 2.06, "C26–C28": 1.48, "C22–C30": 1.47, "C28–C30": 1.48}, "bader_charge_e": 0.19, "bader_charges_e": {"Rh1": 0.17, "C2": -0.15, "C4": -0.08, "C6": 0.06, "C9": 0.05, "C12": -0.04, "C14": -0.08, "C16": 0.02, "C19": 0.05, "C22": -0.09, "C24": -0.1, "C26": -0.09, "C28": -0.09, "C30": -0.1}, "work_function_eV": {"the_layer_alone": 6.81, "with_it": 5.56}, "wavenumbers_cm-1": "91i 79 94 101 114 124 134 142 143 163 171 188 219 257 283 288 299 317 323 337 393 441 526 546 551 618 678 695 718 737 740 754 776 783 800 813 844 871 890 899 918 925 949 964 976 989 993 1008 1018 1030 1044 1095 1111 1144 1166 1193 1208 1219 1225 1228 1251 1257 1279 1284 1287 1313 1323 1337 1356 1377 1390 1399 1417 1426 1459 1647 2343 2684 2925 2954 2958 2968 2978 2992 2993 2994 2995 3004 3027 3029 3031 3065 3066", "to_the_nearest_spectators_Å": ["H25–O(l) 2.14", "H17–O(l) 2.24", "H15–O(l) 2.26"]}}, "notes": ["On the clean face, the reactants are still whole on both sides of the saddle, so it only changes how they're bound.", "In RPBE the reactant lies above the free molecule at this structure, so barriers and rates from that state mean little there."], "doubts": ["Some of these results are doubtful; see the notes after them."], "notes_on_the_results": {"doubts": ["Rh(cod)(Cp)* has a ring that lies on the surface, and holds its Rh by only one carbon, so it's well on the way to splitting.", "Rh(cod)(Cp)* on the clean face has a ring that lies on the slab, and holds its Rh by only one carbon, so it's well on the way to splitting."]}, "run_times": ["a search for a fragment's layers with the learned potential PET-MAD (192 atoms): 8,826 s on 16 vCPUs (AMD EPYC).", "anneals by molecular dynamics, and relaxations with a learned potential, and not DFT (146 atoms): 90 s on one shared H100.", "relaxations with a learned potential, and not DFT (146 atoms): 2 s on one shared H100.", "rev-vdW-DF2 relaxation of a slab in our DFT code, 4 runs (146 atoms): 480 to 1,630 s each on 16 vCPUs (AMD EPYC, Intel Xeon).", "rev-vdW-DF2 single point on a slab in our DFT code, with a search for lower electronic states, 4 runs (146 to 177 atoms): 110 to 631 s each on 16 vCPUs (AMD EPYC).", "a search for a fragment's poses with the learned potential PET-MAD (151 atoms): 1,930 s on 16 vCPUs (Intel Xeon).", "a search for a step's saddles with the learned potential PET-MAD, 3 runs (151 to 177 atoms): 3,404 to 5,704 s each on 16 vCPUs (AMD EPYC, Intel Xeon).", "a search for a fragment's poses among spectators with the learned potential PET-MAD (177 atoms): 2,017 s on 16 vCPUs (AMD EPYC).", "rev-vdW-DF2 search for a saddle and its ends in our DFT code, with the learned potential PET-MAD choosing the steps, 2 runs (177 atoms): 4,136 to 10,902 s each on 16 vCPUs (AMD EPYC, Intel Xeon).", "r²SCAN+rVV10 single point on a slab in our DFT code, with a search for lower electronic states, 2 runs (146 to 177 atoms): 307 to 533 s each on 16 vCPUs (AMD EPYC, Intel Xeon).", "optB88-vdW single point on a slab in our DFT code, with a search for lower electronic states, 2 runs (146 to 177 atoms): 131 to 148 s each on 16 vCPUs (AMD EPYC).", "RPBE single point on a slab in our DFT code, with a search for lower electronic states, 2 runs (146 to 177 atoms): 98 to 243 s each on 16 vCPUs (AMD EPYC, Intel Xeon).", "rev-vdW-DF2 force constants of an adsorbate by finite differences in our DFT code, 6 runs (177 atoms): 1,686 to 2,428 s each on 16 vCPUs (AMD EPYC)."]}